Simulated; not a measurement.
{"formula": "Sb", "space_group": "R-3m", "property": "relaxed structure and ground state", "method": {"name": "rVV10", "program": "VASP 6.6.1", "in_general": "The crystal is relaxed with density functional theory in VASP, a plane-wave PAW code, using rVV10, a nonlocal van der Waals functional, with spin. DFT starts from a learned potential's guess (PET-MAD or PET-OMat) where that lies near the starting structure, and from the starting structure too where the guess goes far. A few collinear magnetic orders are tried wherever a moment survives, and the relaxation keeps the starting symmetry unless such an order lowers it. All this is at 0 K, for perfectly ordered crystals, without zero-point energy, spin–orbit coupling or a Hubbard U. VASP gives the energies, forces and stresses, and our own optimiser moves the atoms and the cell, with the stress corrected for the finite cutoff."}, "structure": {"cell": {"a": 4.425, "c": 11.678}, "sites": [["Sb", "6c", 0, 0, 0.2317]], "relaxed_in": "rVV10", "starting_structure": "a measured one from the Crystallography Open Database", "before_relaxation": {"space_group": "R-3m", "cell": {"a": 4.308, "c": 11.274}, "sites": [["Sb", "6c", 0, 0, 0.2335]]}}, "values": {"volume_Å3_per_atom": 33.01, "density_g_per_cm3": 6.13, "formation_energy_eV_per_atom": 0.0, "band_gap_eV": 0.0, "magnetic_order": "none"}, "measured": ["Measured at 299 K: a = 4.308 Å and c = 11.274 Å (Schiferl and Barrett, Journal of Applied Crystallography, 1969; COD 9009655). The relaxed volume is 9.3% larger. In the measured cell, the relaxed fractional coordinates put every atom within 0.02 Å of its measured place."], "notes_on_the_results": {"notes": ["Relaxed Sb: space group R-3m, 2 atoms in the primitive cell, 33.01 Å³ per atom, 6.13 g/cm³", "Neighbours: Sb has 6 Sb (3 at 2.97 and 3 at 3.49 Å) [octahedron, uneven bonds, angles 79 to 96°].", "The strongest bonds, judged by their lengths, form layers, and the shortest contact between those is Sb–Sb at 3.49 Å.", "Formation energy: 0.000 eV per atom, from rhombohedral Sb (space group R-3m).", "Magnetism: no moments survive from a start with parallel spins.", "Band gap (rVV10): none, as the valence and conduction bands overlap, by at least 0.32 eV. The density of states at the Fermi level, averaged over about 0.1 eV, is 0.07 per eV per atom."]}, "run_times": {"this_calculation": ["VASP, rVV10 single point (2 atoms, 108 k-points, spin-polarised, light settings): 23 s on 16 vCPUs (AMD EPYC).", "The learned potential PET-OMat, finite-difference Hessian to precondition DFT's relaxation, 2 runs (2 atoms): 7 to 8 s each on 4 vCPUs (Intel Xeon).", "VASP, rVV10 relaxation, 2 runs (2 atoms): 54 s (7×7×7 k-mesh, 3 steps) and 83 s (162 k-points, 4 steps) on 16 vCPUs (AMD EPYC).", "VASP, rVV10 single point with band energies (2 atoms, 7×7×7 k-mesh, bands at 866 k-points): 81 s on 16 vCPUs (AMD EPYC).", "Together these used 65 vCPU-minutes."]}}